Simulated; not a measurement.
{"formula": "AgPuBr4", "space_group": "C2/m", "property": "Bader charges", "method": {"name": "r²SCAN+rVV10, with Bader's analysis of the density", "program": "our DFT code", "known_error": "In our tests on over 100 crystals, our DFT code's and VASP's mean charges of an element differed by 0.01 e in the median, and by about 0.3 e at most, in perchlorates, where our DFT code's match a calculation with all the electrons."}, "notes": ["A Bader charge is not an oxidation state: in a salt it's usually smaller, and in an alloy it also counts how the atoms share the space.", "Our own script averages the atoms' charges, and gives any maximum of the density on a bond between two like atoms of a non-metal or metalloid to those atoms.", "The values leave out spin–orbit coupling.", "The remaining notes are on the crystal's structure and ground state.", "A partly filled 5f shell has several states in r²SCAN, and a calculation can end in one that is up to 0.1 eV per atom above the lowest, with another gap and another ranking of the magnetic orders.", "r²SCAN puts the filled 5f levels of plutonium too high and the empty ones too low, so the real gap may be much wider than r²SCAN's, as it was by 1.5 to 2 eV in our tests of three dioxides.", "With spin–orbit coupling a gap in r²SCAN+rVV10 is usually too narrow, so it needn't be nearer the real one than the gap without.", "r²SCAN+rVV10 can choose the wrong magnetic order, or give one to a crystal that really has none."], "caution": "The crystal's structure or ground state is in some doubt; see the notes after the results.", "structure": {"cell": {"a": 14.168, "b": 4.269, "c": 6.853, "beta": 116.26}, "sites": [["Ag", "2a", 0, 0, 0], ["Pu", "2d", 0, 0.5, 0.5], ["Br", "4i", 0.1335, 0, 0.4763], ["Br", "4i", 0.3764, 0, 0.0435]], "relaxed_in": "r²SCAN+rVV10", "starting_structure": "a calculated one from the Alexandria database"}, "values": {"mean_charges_e": {"Ag": 0.51, "Pu": 1.9, "Br": -0.6}, "mean_basin_volumes_Å3": {"Ag": 20.3, "Pu": 21.1, "Br": 36.0}}, "ground_state": {"method": "r²SCAN+rVV10", "program": "our DFT code", "energy_above_hull_meV_per_atom": 46, "magnetic_order": "antiferromagnetic"}, "notes_on_the_results": {"notes": ["The remaining notes are on the crystal's structure and ground state.", "The ground state's moments on plutonium are the spins alone, without the orbital moments that spin–orbit coupling brings. The real moments on plutonium, and their order, may be quite different, or they may vanish."]}, "run_times": {"this_property": ["Our DFT code, r²SCAN+rVV10 single point with Bader charges (12 atoms, 96 k-points, spin-polarised): 4.5 min on 16 vCPUs (Intel Xeon)."]}}